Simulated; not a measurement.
{"formula": "KNdW2O8", "space_group": "C2/m", "property": "surface energy and band edges", "of": {"face": "(1 1 -1)", "termination": "O, with O at 0.21 Å, O at 0.42 Å and WO2 at 0.60 Å beneath it as cut"}, "method": {"name": "r²SCAN on a slab, with HSE06 for the band edges that are marked so", "program": "our DFT code", "known_error": "In our tests on ten faces, ionisation energies were on average 0.4 eV off in HSE06 and 0.8 in r²SCAN, and up to 1.1 and 1.7 too low (MgO), and seven faces' affinities 0.3 and 0.4 eV off on average, and up to 0.9 and 1.2; the surface energy is untested."}, "notes": ["The band edges are the crystal's own, and leave out the face's states in the gap.", "The cut breaks 7.3 Nd–O (2.46 to 2.53 Å), 7.3 W–O (2.16 to 2.20 Å) and 3.6 K–O (2.97 Å) bonds per nm², for the two new faces together.", "The band edges leave out the 4f levels of Nd, which may really lie in the gap and set the ionisation energy or the affinity.", "The slab is bare and stoichiometric. A learned potential (PET-OMat) chose its cut and starting positions, from which r²SCAN relaxed it, with its middle held. A reconstruction may have been missed.", "The values leave out spin–orbit coupling.", "The remaining notes are on the crystal's structure and ground state.", "Nd is calculated as trivalent, with its 4f electrons held in the core, so their moment and levels are left out. Its PAW file is pslibrary's, regenerated with an added f projector that was set by agreement with VASP.", "The gap in r²SCAN is usually too narrow, but the 4f levels that are left out, above all Pr's and Tb's, can really lie inside a wide gap, and make the real one narrower still.", "The ground state's values with spin–orbit coupling are our DFT code's without it, plus the changes that VASP finds in r²SCAN, since our DFT code can't add it with our PAW files that hold 4f electrons in the core."], "caution": "Some of these results are doubtful; see the notes after them.", "structure": {"cell": {"a": 10.217, "b": 10.813, "c": 7.51, "beta": 126.16}, "sites": [["K", "4i", 0.1885, 0, 0.5253], ["Nd", "4g", 0, 0.1957, 0], ["W", "4h", 0, 0.3352, 0.5], ["W", "4i", 0.2996, 0, 0.0558], ["O", "4i", 0.0768, 0, 0.896], ["O", "4i", 0.4846, 0, 0.6584], ["O", "8j", 0.0453, 0.2359, 0.3553], ["O", "8j", 0.1695, 0.373, 0.0659], ["O", "8j", 0.2185, 0.3742, 0.736]], "relaxed_in": "r²SCAN", "starting_structure": "a measured one from the Crystallography Open Database", "slab": {"atoms": 72, "thickness_A": 18.3, "surface_cell": {"a": 7.44, "b": 8.15, "gamma": 115.2}}}, "values": {"surface_energy_J_per_m2": 0.7, "ionisation_energy_eV": 7.08, "electron_affinity_eV": 2.98, "ionisation_energy_hse06_eV": 7.84, "electron_affinity_hse06_eV": 2.66, "gap_at_face_eV": 3.83, "filled_surface_states_above_valence_top_eV": 0.27, "tensile_surface_stress_averaged_over_directions_N_per_m": 1.0, "outer_atoms_move_out_from_slab_middle_A": {"O": 0.38}}, "ground_state": {"method": "r²SCAN", "program": "our DFT code", "energy_above_hull_meV_per_atom": 0, "magnetic_order_without_4f_moments": "none"}, "notes_on_the_results": {"notes": ["Relaxing moves K atoms by up to 1.0 Å, so the values are of a face that has rearranged, and may no longer end as it was cut.", "Another cut of this face gives 0.64 J/m²."]}, "run_times": {"this_property": ["The learned potential PET-OMat, first guess at the structure, which DFT may not use (24 atoms): 9 s on 4 vCPUs (Intel Xeon).", "The learned potential PET-OMat, screening and relaxations of candidate slabs, 3 runs (at most 128 atoms): from 2.4 min (1 face) to 14 min (15 faces) on 16 vCPUs (AMD EPYC), summing to 19 min.", "Our DFT code, r²SCAN relaxation in a fixed cell, 8 runs (cell with vacuum): from 20 s (48 atoms, 6 k-points, 7 steps) to 58 s (72 atoms, 9 k-points, 7 steps) on 16 vCPUs, summing to 4.6 min.", "Our DFT code, r²SCAN single point, 11 runs (cell with vacuum): from 10 s (48 atoms, 4 k-points) to 57 s (72 atoms, 9 k-points) on 16 vCPUs, summing to 4.0 min.", "Our DFT code, r²SCAN single point, 4 runs: from 22 s (24 atoms, 36 k-points) to 43 s (48 atoms, 4 k-points, cell with vacuum) on 4 vCPUs, summing to 1.9 min.", "Our DFT code, r²SCAN single point with band energies, 4 runs (72 atoms, 9 k-points, bands at 20 k-points, cell with vacuum): 43 to 95 s each on 16 vCPUs, summing to 4.6 min.", "Our DFT code, r²SCAN single point with band energies, 2 runs (24 atoms, bands at 1 k-point): 9 s (16 k-points) and 15 s (3×3×3 k-mesh) on 4 vCPUs.", "Our DFT code, HSE06 single point with band energies (24 atoms, 16 k-points, bands at 6 k-points): 2.9 min on 16 vCPUs (Intel Xeon).", "Our DFT code, HSE06 single point, 4 runs (48 atoms, 4 k-points, cell with vacuum): 7.6 to 11 min each on 16 vCPUs (AMD EPYC), summing to 40 min.", "Together these used 20 vCPU-hours.", "These runs were for 4 cuts of its faces together."]}}